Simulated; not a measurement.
{"formula": "Sc3Pd2Al7", "space_group": "R-3m", "property": "Bader charges", "method": {"name": "r²SCAN, with Bader's analysis of the density", "program": "our DFT code", "known_error": "In our tests on over 100 crystals, our DFT code's and VASP's mean charges of an element differed by 0.01 e in the median, and by about 0.3 e at most, in perchlorates, where our DFT code's match a calculation with all the electrons."}, "notes": ["Sites are numbered by element in the order of the structure's list, and are given only where an element's atoms differ by 0.05 e or more.", "A Bader charge is not an oxidation state: in a salt it's usually smaller, and in an alloy it also counts how the atoms share the space.", "Our own script averages the atoms' charges, and gives any maximum of the density on a bond between two like atoms of a non-metal or metalloid to those atoms.", "Electrons between the atoms, as in an electride, count as an atom's unless the density has a maximum there."], "structure": {"cell": {"a": 5.325, "c": 25.335}, "sites": [["Sc", "3a", 0, 0, 0], ["Sc", "6c", 0, 0, 0.1449], ["Pd", "6c", 0, 0, 0.3349], ["Al", "3b", 0, 0, 0.5], ["Al", "18h", 0.1638, 0.8362, 0.2522]], "relaxed_in": "r²SCAN", "starting_structure": "a calculated one from the Alexandria database"}, "values": {"mean_charges_e": {"Sc": 1.47, "Pd": -2.7, "Al": 0.14}, "charges_of_unlike_sites_e": {"Sc1": 1.62, "Sc2": 1.4, "Al1": -0.43, "Al2": 0.24}, "mean_basin_volumes_Å3": {"Sc": 12.7, "Pd": 27.5, "Al": 16.3}}, "ground_state": {"method": "r²SCAN", "program": "our DFT code", "energy_above_hull_meV_per_atom": 25, "magnetic_order": "none"}, "run_times": {"this_property": ["Our DFT code, r²SCAN single point with Bader charges (12 atoms, 500 k-points): 81 s on 4 vCPUs (AMD EPYC)."]}}